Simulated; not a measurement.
{"formula": "C18H34B2FeN2", "space_group": "P-1", "property": "Mössbauer parameters", "of": {"nucleus": "57Fe"}, "method": {"name": "r²SCAN+rVV10", "program": "dft", "known_error": "In our tests its isomer shifts missed 37 measured ones by 0.07 mm/s on average, and its splittings were typically a quarter off, but far more in FeSi, FeP and FeSe and where d orbitals are nearly degenerate."}, "notes": ["The parameters are for atoms at rest. Velocities are for the γ ray of 14.41 keV. The splitting has the sign of eQVzz, for the excited level's tabulated quadrupole moment Q of +160 mb (Stone, IAEA, INDC(NDS)-0833, 2021).", "The isomer shift is against α-iron, at room temperature, from the density at the nucleus by a straight line that is fitted to the measured shifts of 37 sites.", "The remaining notes are on the crystal's structure and ground state.", "In a crystal of molecules, the gap in r²SCAN+rVV10 was typically 35 to 45% narrower than by G₀W₀ in our tests."], "values": {"sites": {"Fe": {"isomer_shift_mm_per_s": 0.4, "quadrupole_splitting_mm_per_s": 1.94, "Vzz_1e21_V_per_m2": 11.7, "asymmetry": 0.05, "Vzz_axis": "at 36° to its shortest bond (to C)"}}}, "structure": {"cell": {"a": 5.746, "b": 9.312, "c": 9.466, "alpha": 112.3, "beta": 98.38, "gamma": 93.77}, "sites": [["N", "2i", 0.2078, 0.2759, 0.5347], ["H", "2i", 0.0433, 0.7175, 0.3188], ["H", "2i", 0.0272, 0.301, 1.0068], ["H", "2i", 0.0912, 0.606, 0.4354], ["H", "2i", 0.1533, 0.8135, 0.5229], ["H", "2i", 0.117, 0.3567, 0.3356], ["H", "2i", 0.2009, 0.0358, 0.4792], ["H", "2i", 0.2401, 0.4839, 0.8538], ["H", "2i", 0.2821, 0.5176, 0.6064], ["H", "2i", 0.3154, 0.8616, 0.8054], ["H", "2i", 0.3293, 0.9181, 0.1919], ["H", "2i", 0.2859, 0.1527, 0.6816], ["H", "2i", 0.413, 0.2516, 0.3398], ["H", "2i", 0.4266, 0.162, 1.0045], ["H", "2i", 0.4911, 0.3822, 0.8402], ["H", "2i", 0.487, 0.1458, 0.5521], ["H", "2i", 0.5208, 0.5797, 0.8636], ["H", "2i", 0.4686, 0.5824, 0.4074], ["Fe", "1a", 0, 0, 0], ["B", "2i", 0.2043, 0.2463, 0.3507], ["C", "2i", 0.0364, 0.7146, 0.4324], ["C", "2i", 0.0432, 0.1816, 0.934], ["C", "2i", 0.055, 0.082, 0.2379], ["C", "2i", 0.1447, 0.9349, 0.1711], ["C", "2i", 0.1938, 0.9482, 0.8285], ["C", "2i", 0.2543, 0.1084, 0.9337], ["C", "2i", 0.3019, 0.1442, 0.5655], ["C", "2i", 0.3635, 0.4266, 0.6339], ["C", "2i", 0.404, 0.4686, 0.8074]], "relaxed_in": "r²SCAN+rVV10", "starting_structure": "a measured one from the Crystallography Open Database"}, "ground_state": {"method": "r²SCAN+rVV10", "program": "dft", "energy_above_hull_meV_per_atom": 188, "magnetic_order": "none"}, "notes_on_the_results": {"notes": ["By Löwdin's projections, Fe's d orbitals hold 6.87 electrons, and dxy + dx²−y² − (dxz + dyz)/2 − dz² is +0.64, with z along the axis of Vzz. These counts move charge from anions to cations, so they compare only between sites with like neighbours, and to about 0.03 electron. A positive imbalance makes Vzz more positive, but uneven p orbitals, which aren't counted, often outweigh it.", "The remaining notes are on the crystal's structure and ground state.", "Its volume ends 6% smaller than in the measured structure from which it began. The calculation leaves out thermal and zero-point expansion."]}, "run_times": {"this_property": ["r²SCAN+rVV10 single point with electric field gradients (57 atoms, 96 k-points): 23 s on 16 vCPUs (Intel Xeon).", "r²SCAN+rVV10 single point (57 atoms, 96 k-points): 46 s on 16 vCPUs (Intel Xeon).", "Together these used 18 vCPU-minutes."]}}